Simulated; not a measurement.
{"formula": "Li3VF6", "space_group": "Pna2_1", "property": "spontaneous polarisation and its reversal", "method": {"name": "r²SCAN+U (U = 1 eV on V), by the Berry phase along a path from a relaxed non-polar structure, at 0 K", "program": "The DFT code, with our own scripts for that structure, the path, the branch and the barrier", "known_error": "In our tests on 22 ferroelectric phases, the polarisation at 0 K was typically 28% from the one measured at finite temperature and usually too high, by half or more in all five with barriers under 5 meV per atom. At worst it was 6.6 times the measured one in SrBi₂Ta₂O₉ and 3.5 times in Sn₂P₂S₆, or 1.9 and 2.3 times other published values, which we took up only after seeing those misses. No measurement tests the barrier or the field."}, "notes": ["The polarisation is the change from the reference, a non-polar structure halfway to the reversed crystal, on the one branch that the Berry phase follows over 7 points of a path from there to the crystal, which are interpolated and not relaxed. It is the charge that this route carries, and one that moves other atoms, or turns whole molecules, can give another size or the opposite sign.", "The reference is the top of the path. Another route could be easier.", "References were sought only in the crystal's primitive cell. An antipolar order that needs a larger cell wasn't tried, and could lie far lower, even below the crystal.", "The remaining notes are on the crystal's structure and ground state.", "In our tests on five chlorides and bromides, the gap in r²SCAN with a U was up to 1.5 eV too narrow. We have tested no fluoride, whose gap may be several eV too narrow.", "r²SCAN+U can choose the wrong magnetic order, or give one to a crystal that really has none."], "caution": "Some of these results are doubtful; see the notes after them.", "values": {"spontaneous_polarisation_μC_per_cm2": 0.5, "switching_barrier_upper_bound_meV_per_atom": 14.2, "polar_well_depth_upper_bound_meV_per_atom": null, "ideal_switching_field_upper_bound_MV_per_cm": null, "its_components_along_the_axes_μC_per_cm2": {"c": 0.5}, "quanta_between_branches_μC_per_cm2": {"c": 20.0}, "shifts_along_the_polarisation_Å": {"Li1": -0.01, "Li2": -0.02, "Li3": 0.02, "V": 0.01, "F1": 0.01, "F2": -0.05, "F3": -0.03, "F4": 0.07, "F5": 0.0, "F6": 0.0}, "reference_band_gap_eV": 1.72, "reference_energy_above_the_crystal_meV_per_atom": null, "reference_structure": {"space_group": "P2/c", "cell": {"a": 5.024, "b": 8.371, "c": 9.7, "beta": 93.26}, "sites": [["Li", "2a", 0, 0, 0], ["Li", "2e", 0, 0.2016, 0.25], ["Li", "2e", 0, 0.791, 0.25], ["Li", "2f", 0.5, 0.6125, 0.25], ["Li", "4g", 0.4907, 0.2998, 0.0204], ["V", "2c", 0, 0.5, 0], ["V", "2f", 0.5, 0.9892, 0.25], ["F", "4g", 0.1521, 0.3292, 0.3967], ["F", "4g", 0.1802, 0.0081, 0.8509], ["F", "4g", 0.1871, 0.3461, 0.8791], ["F", "4g", 0.3205, 0.1431, 0.1286], ["F", "4g", 0.328, 0.4898, 0.1105], ["F", "4g", 0.3295, 0.1801, 0.6395]]}}, "structure": {"cell": {"a": 9.477, "b": 8.46, "c": 5.01}, "sites": [["Li", "4a", 0.1014, 0.0559, 0], ["Li", "4a", 0.1246, 0.6351, 0.4931], ["Li", "4a", 0.1496, 0.4473, 0.9959], ["V", "4a", 0.1288, 0.2593, 0.498], ["F", "4a", 0.0097, 0.4191, 0.6779], ["F", "4a", 0.0202, 0.0918, 0.6519], ["F", "4a", 0.0221, 0.2555, 0.1669], ["F", "4a", 0.2311, 0.4389, 0.3495], ["F", "4a", 0.241, 0.2639, 0.82], ["F", "4a", 0.2505, 0.1072, 0.3135]], "relaxed_in": "r²SCAN+U (U = 1 eV on V)", "starting_structure": "a calculated one from the Materials Cloud three-dimensional crystals database, as copied in the data set Massive Atomic Diversity"}, "ground_state": {"method": "r²SCAN+U", "program": "dft", "energy_above_hull_meV_per_atom": 0, "magnetic_order": "ferromagnetic", "kind_of_order_is_decided_in_this_method": false}, "notes_on_the_results": {"notes": ["Those differ slightly, which adds to the error of any difference between the runs, and can by itself fail a check.", "Relaxed with its symmetry held, the reference came out 14.2 meV per atom above the crystal. It is given with its own axes, origin and order of sites.", "The shifts of the crystal's sites run from the reference to the crystal, and are measured from the mean of the F atoms. The largest shift in any direction is 0.97 Å, of Li.", "No switching field is given, since the polarisation is under 1 μC/cm².", "The path has a gap at every point that was calculated.", "With a U this crystal's electrons have several states, which weren't searched again in the reference. That could therefore lie lower, so its energy, the well's depth and the field aren't given as values. Where a reference slides back into the crystal, it is relaxed again from a symmetric filling of the orbitals, which can leave it tens of meV per atom too high.", "The remaining notes are on the crystal's structure and ground state.", "The magnetic order is undecided, since the lowest states are too close to rank with confidence.", "The gap depends on the order: in r²SCAN+U and on the same k-points, another state, with opposed spins and no net moment, has a gap that is 0.06 eV wider."]}, "run_times": {"this_property": ["r²SCAN+U relaxation, 5 runs (40 atoms, 24 k-points, spin-polarised): from 39 s (6 steps) to 97 s (12 steps) on 16 vCPUs (AMD EPYC), summing to 4.8 min.", "r²SCAN+U single point, 3 runs (40 atoms, 96 k-points, spin-polarised): 30 s to 1.7 min each on 16 vCPUs (AMD EPYC), summing to 3.7 min.", "r²SCAN+U single point with band energies, 2 runs (40 atoms, 96 k-points, spin-polarised): 92 s (bands at 17 k-points) and 2.0 min (bands at 48 k-points) on 16 vCPUs (AMD EPYC).", "r²SCAN+U single point with Berry-phase polarisation, 3 runs (40 atoms, 45 k-points, spin-polarised): 3.1 to 3.5 min each on 16 vCPUs (AMD EPYC), summing to 9.9 min.", "r²SCAN+U single point with Berry-phase polarisation, 4 runs (40 atoms, 45 k-points, spin-polarised): 22 to 65 s each on 16 vCPUs, summing to 3.1 min.", "Together these used 6.7 vCPU-hours."]}}